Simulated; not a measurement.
{"formula": "ScFeRh4Ga2", "space_group": "P4/mmm", "property": "Bader charges", "method": {"name": "r²SCAN, with Bader's analysis of the density", "program": "our DFT code", "known_error": "In our tests on over 100 crystals, our DFT code's and VASP's mean charges of an element differed by 0.01 e in the median, and by about 0.3 e at most, in perchlorates, where our DFT code's match a calculation with all the electrons."}, "notes": ["Sites are numbered by element in the order of the structure's list, and are given only where an element's atoms differ by 0.05 e or more.", "A Bader charge is not an oxidation state: in a salt it's usually smaller, and in an alloy it also counts how the atoms share the space.", "Our own script averages the atoms' charges, and gives any maximum of the density on a bond between two like atoms of a non-metal or metalloid to those atoms.", "Electrons between the atoms, as in an electride, count as an atom's unless the density has a maximum there.", "The remaining notes are on the crystal's structure and ground state.", "r²SCAN can give a metal moments that are too large, or that the real one lacks, and can choose the wrong order."], "structure": {"cell": {"a": 4.291, "c": 6.113}, "sites": [["Sc", "1a", 0, 0, 0], ["Fe", "1d", 0.5, 0.5, 0.5], ["Rh", "4i", 0, 0.5, 0.2614], ["Ga", "1b", 0, 0, 0.5], ["Ga", "1c", 0.5, 0.5, 0]], "relaxed_in": "r²SCAN", "starting_structure": "a calculated one from the Open Quantum Materials Database"}, "values": {"mean_charges_e": {"Sc": 1.57, "Fe": 0.73, "Rh": -0.79, "Ga": 0.44}, "charges_of_unlike_sites_e": {"Ga1": 0.53, "Ga2": 0.34}, "mean_basin_volumes_Å3": {"Sc": 9.2, "Fe": 10.2, "Rh": 17.3, "Ga": 12.0}}, "ground_state": {"method": "r²SCAN", "program": "our DFT code", "energy_above_hull_meV_per_atom": 0, "magnetic_order": "antiferromagnetic"}, "run_times": {"this_property": ["Our DFT code, r²SCAN single point with Bader charges (16 atoms, 384 k-points, spin-polarised): 41 s on 16 vCPUs (AMD EPYC)."]}}